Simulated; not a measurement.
{"formula": "SrRuAgP", "space_group": "P4/nmm", "property": "relaxed structure and formation energy", "method": {"name": "r²SCAN", "program": "dft", "known_error": "On compounds other than oxides and halides in our tests, it missed measured formation enthalpies by 0.06 eV per atom and volumes by 1.6% on average. Its competing phases and elements may have used any of our builds. Put on one zero, their energies agreed within 0.13 meV per atom in nine of ten, but about one magnetic run in fifty ended in another state."}, "notes": ["A learned potential took the relaxation's first steps, and DFT finished it. No distortion of lower symmetry was looked for, except any that an order of spins or orbitals brings, so the crystal may be unstable against one.", "The hull is built from a list of measured and predicted phases of these elements, in the same method. Most of those were relaxed by a learned potential and then loosely by DFT, which in a few left the potential's cell as it was.", "In our tests the cohesive energies of 22 transition metals missed by 0.4 eV per atom on average, and a compound carries its elements' errors in proportion.", "The states at the Fermi level are averaged over about 0.1 eV.", "Our list of phases has no other structure of this formula, so none was compared."], "values": {"formation_energy_eV_per_atom": -0.71, "energy_above_hull_meV_per_atom": 51, "cohesive_energy_eV_per_atom": 4.3, "band_gap_eV": 0.0, "states_at_fermi_level_per_eV_per_atom": 0.47, "unenhanced_sommerfeld_coefficient_mJ_per_K2_per_mol_of_atoms": 1.11, "density_g_per_cm3": 6.24, "volume_Å3_per_atom": 21.79, "magnetic_order": "none", "dimensions_of_bonding": 3, "is_polar": false, "nearest_neighbours_Å": {"Ru–P": 2.32, "Ag–Ag": 2.83, "Sr–P": 3.22}, "neighbours": {"Sr": "4 P at 3.22 Å, 4 Ru at 3.38 Å and 4 Ag at 3.38 Å [1 more P at 3.90 Å]", "Ru": "4 P at 2.32 Å and 4 Ru at 2.83 Å [RuP₄ tetrahedron, angles 105 to 119°]", "Ag": "4 Ag at 2.83 Å and 4 Sr at 3.38 Å", "P": "4 Ru at 2.32 Å and 4 Sr at 3.22 Å"}, "shortest_distances_of_other_pairs_Å": {"Sr–Sr": 4.0}, "lowest_mixture_of_other_formulas": [{"formula": "SrRu2P2", "space_group": "I4/mmm", "share_of_atoms": 0.625, "formation_energy_eV_per_atom": -1.045, "structure_is_from": "the Materials Project"}, {"formula": "SrAg2", "space_group": "Imma", "share_of_atoms": 0.375, "formation_energy_eV_per_atom": -0.287, "structure_is_from": "the Materials Project"}], "energy_above_that_mixture_meV_per_atom": 51}, "structure": {"origin_choice": 2, "cell": {"a": 3.999, "c": 10.903}, "sites": [["Sr", "2c", 0.25, 0.25, 0.2499], ["Ru", "2a", 0.75, 0.25, 0], ["Ag", "2b", 0.75, 0.25, 0.5], ["P", "2c", 0.25, 0.25, 0.8923]], "relaxed_in": "r²SCAN", "before_relaxation": {"source": "a calculated one from the Alexandria database", "space_group": "P4/nmm", "origin_choice": 2, "cell": {"a": 4.026, "c": 11.006}, "sites": [["Sr", "2c", 0.25, 0.25, 0.2474], ["Ru", "2a", 0.75, 0.25, 0], ["Ag", "2b", 0.75, 0.25, 0.5], ["P", "2c", 0.25, 0.25, 0.8918]]}}, "notes_on_the_results": {"notes": ["Through its 4 P, Sr shares edges with 4 Sr and 4 Ru, and corners with 4 Sr (Sr–P–Sr 123°) and 8 Ru. Through its 4 P, Ru shares edges with 4 Sr and 4 Ru, and corners with 8 Sr and 4 Ru (Ru–P–Ru 119°). That count leaves out Ag.", "The formation energy is relative to fcc Sr (ferromagnetic in r²SCAN, unlike the real metal; the moments lower that metal by about 8 meV per Sr atom), hcp Ru, fcc Ag and black P (measured enthalpies usually start from red P or else from white P, which lies higher).", "No lower state came from starting with parallel or opposed spins."]}, "run_times": {"relaxation_and_ground_state": ["The learned potential PET-MAD, first guess at the structure, which DFT may not use (8 atoms): 10 s on 4 vCPUs (Intel Xeon).", "r²SCAN single point, 10 runs: from 6 s (8 atoms, 196 k-points, spin-polarised, light settings) to 21 s (16 atoms, 98 k-points, spin-polarised, light settings) on 4 vCPUs (AMD EPYC), summing to 2.0 min.", "r²SCAN single point, 2 runs (16 atoms, spin-polarised, light settings): 13 s (100 k-points) and 18 s (128 k-points) on 16 vCPUs (AMD EPYC).", "r²SCAN relaxation (8 atoms, 256 k-points, 5 steps): 20 s on 4 vCPUs (AMD EPYC).", "r²SCAN single point with band energies (8 atoms, 256 k-points, bands at 126 k-points): 16 s on 4 vCPUs (AMD EPYC).", "Together these used 20 vCPU-minutes."]}}